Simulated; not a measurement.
{"formula": "BaEu2PdO5", "space_group": "P4/mbm", "property": "a calculation that gave no result", "of": {"calculation": "the dielectric response"}, "method": {"name": "the dielectric response, for the crystal as relaxed in r²SCAN", "program": "dft"}, "notes": ["Perturbation theory here doesn't take r²SCAN with spin. So this calculation moves atoms for the vibrations and the Born charges, and takes the electronic permittivity from HSE06, or failing that from PBEsol. It also repeats the whole in PBEsol, for comparison. But where the gap on the k-mesh is under 0.3 eV, it first relaxes the crystal again, with a U or in PBEsol, and in PBEsol perturbation theory gives everything.", "The remaining notes are on the crystal's structure and ground state.", "r²SCAN puts Eu's filled 4f levels too high, which narrows the gap of a compound of divalent Eu or closes it, and its volume can be 5% too small. It also binds trivalent Eu too weakly, by about 0.6 eV for each Eu atom beyond its usual error, in our test against measurement.", "Beside the open 4f shell of trivalent Ce, Eu or Yb, the gap in r²SCAN usually opens at the 4f levels, and was 4 to 8 times too narrow in our tests on five oxides.", "r²SCAN can choose the wrong magnetic order, or give one to a crystal that really has none."], "caution": "The crystal's structure or ground state is in some doubt; see the notes after the results.", "structure": {"cell": {"a": 6.651, "c": 5.909}, "sites": [["Ba", "2a", 0, 0, 0], ["Eu", "4h", 0.1752, 0.6752, 0.5], ["Pd", "2d", 0, 0.5, 0], ["O", "2b", 0, 0, 0.5], ["O", "8k", 0.358, 0.858, 0.25]], "relaxed_in": "r²SCAN", "starting_structure": "a measured one from the Crystallography Open Database"}, "ground_state": {"method": "r²SCAN", "program": "dft", "energy_above_hull_meV_per_atom": 0, "magnetic_order": "ferromagnetic", "kind_of_order_is_decided_in_this_method": false}, "notes_on_the_results": {"notes": ["The electrons, or their response, did not reach self-consistency.", "The remaining notes are on the crystal's structure and ground state.", "Its Eu has a moment of about 6 μB, which marks it as trivalent, or nearly so. The real trivalent ion has no moment in its ground state, since its orbital moment, which is left out here, cancels its spin. r²SCAN also puts its one empty majority-spin 4f level at or just above the Fermi level, which closes any real gap or makes it far too narrow.", "The magnetic order is undecided, since an order that lay near or below parallel spins in rougher runs has no final run on this structure.", "A distortion to a lower symmetry shifts atoms by up to 0.03 Å, which is averaged out in the structure that is given."]}, "run_times": {"this_calculation": ["PBEsol+U single point, 5 runs (spin-polarised): from 70 s (36 atoms, 18 k-points) to 1.9 min (18 atoms, 160 k-points) on 4 vCPUs (AMD EPYC), summing to 7.3 min.", "PBEsol+U search for the lowest filling of the orbitals, 2 runs (36 atoms, 8 k-points, spin-polarised, light settings): 9.6 to 13 min each on 16 vCPUs (AMD EPYC).", "PBEsol+U relaxation, 3 runs (36 atoms, spin-polarised): from 22 s (18 k-points, 2 steps) to 3.6 min (72 k-points, 2 steps) on 16 vCPUs (AMD EPYC), summing to 5.7 min.", "PBEsol+U single point with band energies, 2 runs (18 atoms, 160 k-points, spin-polarised): 68 s (bands at 98 k-points) and 79 s (bands at 46 k-points) on 16 vCPUs (AMD EPYC).", "PBEsol+U DFPT Γ-point phonons, permittivity and Born charges with their ground state, with its SCF unconverged, 2 runs (18 atoms, 54 k-points, spin-polarised): 13 to 56 min each on 16 vCPUs (AMD EPYC).", "Together these used 27 vCPU-hours."]}}